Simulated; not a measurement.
{"formula": "CuAlS2", "space_group": "I-42d", "property": "an insulator's quasiparticle gap, as photoemission measures it", "method": {"name": "G₀W₀, starting from the crystal as relaxed in r²SCAN", "program": "dft", "settings": {"start": "r²SCAN"}, "as_run": ["G₀W₀ from r²SCAN, by the DFT code, on the structure that r²SCAN relaxed in the DFT code, with the screening's full dependence on frequency and without spin–orbit coupling or phonons."], "by_quantity": ["band gap, least direct gap: G₀W₀ from r²SCAN"], "in_general": "One step of many-body perturbation theory corrects a starting functional's band edges for screened exchange and correlation. Excitons, phonons and spin–orbit coupling, which usually lower absorption edges, are left out. Started from r²SCAN it averaged 0.1 eV above 24 simple solids' measured gaps, and started from HSE06 0.3, scattering by 0.2. Those tests extrapolated the basis, where this calculation takes the DFT code's correction for it, and their errors needn't hold where compact d or f levels form a band edge. The DFT code calculates the quasiparticle levels. Our own scripts extrapolate them in k-points, apply the DFT code's correction for the incomplete basis, interpolate the corrections onto the crystal's denser bands, and for heavy atoms may estimate spin–orbit coupling from its effect in r²SCAN."}, "notes": ["G₀W₀ from r²SCAN, by the DFT code, on the structure that r²SCAN relaxed in the DFT code, with the screening's full dependence on frequency and without spin–orbit coupling or phonons."], "caution": "Some of these results are doubtful; see the notes after them.", "values": {"band_gap_by_G₀W₀_from_r²SCAN_in_eV": 3.32, "least_direct_gap_by_G₀W₀_from_r²SCAN_in_eV": 3.32, "excess_of_the_least_direct_gap_over_the_band_gap_by_G₀W₀_from_r²SCAN_in_eV": 0}, "structure": {"cell": {"a": 5.294, "c": 10.478}, "sites": [["Cu", "4a", 0, 0, 0], ["Al", "4b", 0, 0, 0.5], ["S", "8d", 0.2568, 0.25, 0.125]], "relaxed_in": "r²SCAN", "starting_structure": "a measured one from the Crystallography Open Database"}, "notes_on_the_results": {"notes": ["Band gap by G₀W₀: 3.32 eV, direct, at Γ.", "In r²SCAN, G₀W₀'s two edge states lie 2.30 eV apart. With bare exact exchange in place of r²SCAN's exchange and correlation they would lie 12.3 eV apart, so screening takes back 9.0 eV. The quasiparticles' weights Z are 0.72 at the top and 0.80 at the bottom.", "Convergence: 32 k-points, with the screening and the empty bands cut off at 100 eV, give an unconverged 2.77 eV between the final edge states. Extrapolating the mesh, from 16 and 32 points, changes that by +0.04 eV. The DFT code's own correction for the incomplete basis, taken from two further runs on that finer mesh, one without it and one with it and with the program's own choice of bands and screening cutoff, changes those states' separation by +0.51 eV. The numerical error is about ±0.25 eV, mostly from the basis. That error's share from the basis isn't measured for this crystal, but is taken as 40% of the correction, and at least 0.25 eV.", "The compact d levels of Cu converge very slowly with the basis in GW, so where they form a band edge, the gap rests on the DFT code's correction for that basis, and may be off by a few tenths of an eV. Spin–orbit coupling changes r²SCAN's gap by under 0.02 eV."], "on_the_method": {"caveats": ["The compact d levels of Cu converge very slowly with the basis in GW, so where they form a band edge, the gap rests on the DFT code's correction for that basis, and may be off by a few tenths of an eV.", "The numerical error is about ±0.25 eV, mostly from the basis. That error's share from the basis isn't measured for this crystal, but is taken as 40% of the correction, and at least 0.25 eV."], "uncertainty_of_the_calculation": {"band gap": "0.25 eV"}}}, "run_times": {"this_calculation": ["G₀W₀@r²SCAN quasiparticle energies with their ground state, 2 runs (8 atoms, 367 bands, 100 eV screening cutoff): 37 s (16 k-points) and 1.7 min (32 k-points) on 4 vCPUs (AMD EPYC).", "G₀W₀@r²SCAN quasiparticle energies without the basis correction, with their ground state (8 atoms, 32 k-points, 367 bands, 100 eV screening cutoff): 30 s on 4 vCPUs (Intel Xeon).", "G₀W₀@r²SCAN quasiparticle energies with the basis correction, with their ground state (8 atoms, 32 k-points, 237 bands, 101 eV screening cutoff): 26 s on 4 vCPUs (Intel Xeon).", "r²SCAN single point with band energies, 2 runs (8 atoms, 75 k-points): 4 s (bands at 6 k-points) and 5 s (bands at 1 k-point) on 4 vCPUs.", "r²SCAN+SOC single point with band energies (8 atoms, 75 k-points, with a search for the band edges over many further k-points): 17 s on 16 vCPUs (AMD EPYC).", "Together these used 18 vCPU-minutes."]}}